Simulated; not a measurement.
{"material": "amorphous SiO₂/largely crystalline HfO₂ with an oxide layer of 75% Nb and 25% Ta", "family": "dipole layers between amorphous silica and largely crystalline hafnia", "design": {"dopant": "Ta", "codopant": "Nb", "share": 75}, "added_cations_1e14_per_cm2": {"Nb": 5.44, "Ta": 1.81}, "method": "Learned potentials made this structure. NEP89 quenched the two films, and PET-MAD relaxed them, and then, with every mass set to 25 u, melted the middle of the stack at 5000 K, held it at 3200 K for 4.5 ps, cooled it to 1400 K in 9 ps and then to 100 K, and relaxed it. r²SCAN at 500 eV (PAW, Γ point, dipole correction) then relaxed it for up to 12 steps, towards 0.12 eV/Å. Atoms tagged 0 stayed where the potentials put them, and those tagged 2 moved as one body. The undoped stacks' and crystalline oxides' values were calculated beforehand in the DFT code, with the same PAW files. A threshold shift is the vacuum step of a blank, which is the same stack with a layer of HfO₂, less this stack's.", "check_against_measurements": "This method missed its check: for six elements, differences between mean shifts were 0.32 V off, where 0.25 was allowed and predicting no change gives 0.44. That supports a large change's direction, and not its size. The other quantities are unchecked. No measured shift was compared for Nb.", "limits": "There is no silicon channel, gate metal or fixed charge, and the layer was put at the interface by hand. The potentials have no explicit long-range electrostatics. PET-MAD's energies favour large dipoles more than r²SCAN's do, so it probably exaggerates differences between layers. The slab's free faces can set its gap. The melt's height is fixed by an assumed volume for each oxide, which the added thickness mostly repeats.", "note": "This is one small glass. Its step scatters from glass to glass by 0.6 to 1.2 V, depending on the layer, so only the mean of many is a prediction. A state's shares are as the DFT code divides it among the atoms, and another division would give other shares.", "zero_of_the_shifts": "The blank only adds HfO₂ to HfO₂, which should shift nothing, yet its vacuum step lies 0.26 ± 0.05 V from that of the stack with no layer, for an unknown cause. So the zero of these shifts is unsure by about that much, and those from the blank were mostly more negative than the measured ones.", "threshold_shift_of_all_cells_V": {"mean": -0.292, "standard_error": 0.065, "cells": 128, "mean_from_the_stack_with_no_layer": -0.027}, "r2SCAN": {"vacuum_step_hafnia_less_silica_eV": -1.598, "slab_gap_eV": 3.126, "highest_filled_state_shares": {"Si": 0.0, "O": 0.96, "Hf": 0.03, "Ta": 0.0, "Nb": 0.01}, "lowest_empty_state_shares": {"Si": 0.01, "O": 0.32, "Hf": 0.03, "Ta": 0.01, "Nb": 0.63}, "threshold_shift_V": -0.804, "largest_force_left_eV_per_angstrom": 0.099, "dopants": {"Nb": {"effective_coordination_number": 5.09, "oxygen_bond_angstrom": 1.947, "share_of_its_oxygens_on_Si": 0.3, "share_of_its_oxygens_on_Hf": 0.41}, "Ta": {"effective_coordination_number": 5.03, "oxygen_bond_angstrom": 1.939, "share_of_its_oxygens_on_Si": 0.18, "share_of_its_oxygens_on_Hf": 0.36}}, "Si_O_Si_bridges": 43, "oxygens_on_one_Si": 10, "O_O_bonds": 0}, "structure_from_the_learned_potentials": {"cell_angstrom": [10.5, 10.5, 30.0], "elements": "Si O O O O O Si Si Si O O Si O O O O Si O Si O O Si Si O O O Si O O Si O O Si Si O Si O Si O O Si Si Si O O O O O Si O O O O O O O O O Si O O O Si O Si O Si O O O Si O Hf Hf Hf O O O O O O O O O O O O Hf Hf Hf O O Hf Hf Hf O Hf Hf O Hf Hf O O O O O Hf O O O Hf Hf O Hf O O O Hf O Hf O O O O O O O O Hf O O O O O O Hf Hf Hf O Hf O O O O O O O O O O Ta O Ta O O O Nb O Nb O Nb Nb O O Nb O Nb O O O O O", "tags": "1110001011101001010110000001010001111000110010010101001010110110100101012222112221122111111211222121212111221111211122122111122222122121222111221111111111111111111111111111", "positions_angstrom": [[8.152, 5.595, 14.036], [8.994, 5.349, 10.076], [4.466, 10.167, 10.246], [1.648, 9.165, 5.821], [3.771, 7.743, 5.443], [7.476, 1.032, 6.084], [3.607, 2.839, 12.685], [8.667, 5.42, 8.498], [7.776, 5.268, 11.144], [10.308, 3.01, 11.164], [6.807, 4.1, 10.555], [5.131, 8.196, 6.23], [0.411, 1.251, 12.979], [7.151, 5.95, 8.378], [3.136, 3.356, 7.387], [8.33, 4.866, 12.612], [9.757, 3.975, 6.475], [4.687, 4.937, 17.566], [4.71, 3.02, 7.359], [3.336, 4.204, 13.567], [1.734, 4.221, 9.651], [0.182, 9.459, 6.437], [2.316, 7.725, 6.14], [6.136, 0.165, 8.107], [9.752, 8.157, 6.1], [8.655, 4.036, 7.664], [6.038, 0.501, 6.547], [2.85, 9.248, 12.267], [9.465, 2.635, 5.67], [1.261, 3.766, 11.153], [4.958, 1.707, 6.421], [1.26, 6.576, 5.72], [10.224, 6.617, 6.285], [3.988, 8.887, 11.137], [4.83, 3.011, 11.647], [5.808, 2.828, 10.38], [9.082, 10.454, 14.414], [5.891, 5.716, 7.389], [1.317, 1.88, 8.688], [0.708, 3.971, 7.192], [5.992, 10.476, 9.693], [2.184, 5.362, 13.498], [0.189, 0.71, 8.847], [9.818, 6.382, 7.856], [7.652, 9.166, 12.617], [0.458, 9.828, 8.013], [9.933, 0.17, 5.722], [6.478, 1.346, 10.427], [9.016, 1.282, 6.438], [3.915, 1.612, 13.704], [6.062, 6.858, 6.215], [10.362, 0.496, 10.417], [9.345, 1.273, 8.058], [4.539, 5.926, 8.28], [3.542, 7.704, 10.105], [2.402, 7.455, 7.75], [7.178, 6.778, 11.326], [9.585, 5.311, 5.547], [9.974, 1.486, 11.668], [1.341, 5.079, 12.116], [4.741, 8.423, 7.801], [5.242, 8.359, 12.015], [7.88, 0.11, 13.333], [5.104, 2.772, 8.903], [6.797, 8.339, 11.534], [5.697, 9.625, 5.724], [1.774, 3.389, 8.257], [2.926, 6.81, 13.566], [5.662, 4.224, 6.789], [4.121, 8.854, 15.239], [3.788, 7.325, 8.557], [6.887, 9.185, 10.137], [4.541, 4.335, 24.117], [8.041, 9.588, 24.135], [6.29, 1.671, 23.02], [8.041, 0.556, 22.742], [2.778, 2.212, 20.961], [6.509, 1.114, 16.748], [6.292, 8.293, 24.504], [4.542, 3.082, 22.532], [8.044, 8.337, 22.55], [8.017, 6.667, 18.986], [1.475, 1.83, 18.752], [6.288, 5.483, 24.549], [6.287, 0.237, 24.556], [5.256, 3.141, 15.386], [6.3, 1.77, 20.881], [10.035, 5.851, 19.166], [4.479, 8.501, 20.47], [6.114, 5.893, 19.094], [6.439, 4.178, 20.011], [4.541, 0.555, 22.735], [8.295, 2.208, 16.832], [0.93, 2.886, 20.33], [4.54, 9.59, 24.132], [1.04, 0.556, 22.736], [1.04, 4.337, 24.122], [8.07, 2.904, 20.461], [4.543, 8.335, 22.548], [6.32, 0.436, 18.898], [8.039, 4.335, 24.12], [7.23, 4.091, 17.072], [2.79, 0.239, 24.553], [6.248, 9.591, 20.463], [2.996, 6.989, 16.89], [2.836, 7.339, 20.999], [2.792, 6.925, 23.029], [9.787, 3.043, 24.495], [9.854, 9.383, 20.015], [9.438, 4.282, 20.213], [4.591, 3.004, 20.424], [1.262, 8.511, 20.293], [9.794, 8.296, 24.505], [8.033, 8.343, 20.3], [7.932, 1.729, 18.814], [2.949, 9.812, 20.179], [8.041, 5.811, 22.737], [9.79, 1.674, 23.024], [6.228, 7.047, 20.821], [9.792, 6.926, 23.03], [2.792, 5.484, 24.55], [4.75, 9.546, 18.127], [9.825, 7.066, 20.84], [9.638, 8.261, 16.654], [1.327, 9.593, 18.274], [2.792, 3.044, 24.488], [1.036, 3.083, 22.538], [9.792, 0.239, 24.557], [2.791, 1.672, 23.018], [8.04, 3.084, 22.535], [4.469, 7.16, 18.912], [9.79, 5.484, 24.55], [1.042, 5.808, 22.736], [9.378, 2.604, 15.152], [1.041, 8.334, 22.548], [9.818, 9.709, 17.962], [1.041, 9.59, 24.131], [6.291, 6.926, 23.028], [6.289, 3.041, 24.489], [2.83, 0.507, 18.37], [4.56, 1.579, 18.978], [6.006, 6.883, 16.787], [4.542, 5.808, 22.731], [2.791, 8.296, 24.502], [6.604, 5.484, 14.49], [3.822, 4.724, 19.792], [1.11, 5.32, 14.735], [9.787, 1.819, 20.926], [2.084, 4.379, 17.165], [9.792, 0.758, 16.785], [0.203, 0.97, 14.827], [6.501, 0.604, 14.066], [4.526, 8.006, 16.964], [0.872, 7.926, 14.473], [7.814, 9.474, 18.529], [9.809, 3.44, 17.586], [0.257, 3.938, 16.066], [1.641, 10.211, 14.86], [2.581, 8.669, 14.064], [1.282, 7.026, 18.96], [2.705, 5.532, 18.397], [5.856, 4.757, 16.116], [1.27, 4.705, 19.564], [9.17, 5.045, 15.196], [5.044, 1.272, 15.265], [1.298, 2.447, 15.507], [10.137, 6.936, 15.46], [8.474, 1.176, 12.209], [2.311, 2.666, 11.73], [3.717, 0.847, 16.465], [8.731, 7.118, 14.139], [10.464, 5.856, 17.07]]}, "structure_after_r2SCAN": {"cell_angstrom": [10.5, 10.5, 30.0], "elements": "Si O O O O O Si Si Si O O Si O O O O Si O Si O O Si Si O O O Si O O Si O O Si Si O Si O Si O O Si Si Si O O O O O Si O O O O O O O O O Si O O O Si O Si O Si O O O Si O Hf Hf Hf O O O O O O O O O O O O Hf Hf Hf O O Hf Hf Hf O Hf Hf O Hf Hf O O O O O Hf O O O Hf Hf O Hf O O O Hf O Hf O O O O O O O O Hf O O O O O O Hf Hf Hf O Hf O O O O O O O O O O Ta O Ta O O O Nb O Nb O Nb Nb O O Nb O Nb O O O O O", "tags": "1110001011101001010110000001010001111000110010010101001010110110100101012222112221122111111211222121212111221111211122122111122222122121222111221111111111111111111111111111", "positions_angstrom": [[8.326, 5.369, 13.96], [9.073, 5.277, 10.037], [4.565, 10.126, 10.287], [1.648, 9.165, 5.821], [3.771, 7.743, 5.443], [7.476, 1.032, 6.084], [3.784, 2.588, 12.696], [8.667, 5.42, 8.498], [7.857, 5.16, 11.089], [10.469, 2.873, 11.288], [6.882, 4.016, 10.49], [5.131, 8.196, 6.23], [0.613, 0.925, 12.93], [7.151, 5.95, 8.378], [3.136, 3.356, 7.387], [8.504, 4.744, 12.498], [9.757, 3.975, 6.475], [4.906, 4.471, 17.325], [4.71, 3.02, 7.359], [3.543, 3.922, 13.629], [1.794, 4.15, 9.688], [0.182, 9.459, 6.437], [2.316, 7.725, 6.14], [6.136, 0.165, 8.107], [9.752, 8.157, 6.1], [8.655, 4.036, 7.664], [6.038, 0.501, 6.547], [2.998, 9.092, 12.307], [9.465, 2.635, 5.67], [1.431, 3.603, 11.189], [4.958, 1.707, 6.421], [1.26, 6.576, 5.72], [10.224, 6.617, 6.285], [4.12, 8.818, 11.148], [4.991, 2.852, 11.666], [5.89, 2.744, 10.339], [9.275, 10.164, 14.382], [5.891, 5.716, 7.389], [1.317, 1.88, 8.688], [0.708, 3.971, 7.192], [6.074, 10.416, 9.679], [2.442, 5.12, 13.526], [0.189, 0.71, 8.847], [9.818, 6.382, 7.856], [7.944, 8.937, 12.456], [0.458, 9.828, 8.013], [9.933, 0.17, 5.722], [6.61, 1.287, 10.364], [9.016, 1.282, 6.438], [4.1, 1.317, 13.662], [6.062, 6.858, 6.215], [10.405, 0.414, 10.396], [9.345, 1.273, 8.058], [4.539, 5.926, 8.28], [3.603, 7.674, 10.117], [2.402, 7.455, 7.75], [7.221, 6.645, 11.247], [9.585, 5.311, 5.547], [10.122, 1.33, 11.713], [1.58, 4.898, 12.157], [4.741, 8.423, 7.801], [5.403, 8.299, 11.989], [8.107, -0.172, 13.28], [5.104, 2.772, 8.903], [6.934, 8.218, 11.44], [5.697, 9.625, 5.724], [1.774, 3.389, 8.257], [3.23, 6.541, 13.558], [5.662, 4.224, 6.789], [4.402, 8.53, 15.172], [3.788, 7.325, 8.557], [6.959, 9.099, 10.06], [4.917, 3.741, 23.953], [8.417, 8.994, 23.971], [6.667, 1.077, 22.856], [8.417, -0.038, 22.579], [3.148, 1.642, 20.774], [6.776, 0.685, 16.65], [6.668, 7.699, 24.34], [4.918, 2.488, 22.368], [8.421, 7.743, 22.386], [8.361, 6.109, 18.854], [1.765, 1.341, 18.59], [6.665, 4.888, 24.386], [6.664, -0.358, 24.392], [5.662, 2.681, 15.225], [6.686, 1.195, 20.714], [10.386, 5.286, 19.018], [4.835, 7.941, 20.321], [6.461, 5.322, 18.933], [6.822, 3.606, 19.843], [4.917, -0.039, 22.571], [8.526, 1.808, 16.73], [1.284, 2.378, 20.198], [4.916, 8.995, 23.968], [1.416, -0.038, 22.572], [1.417, 3.742, 23.959], [8.459, 2.352, 20.316], [4.919, 7.741, 22.385], [6.675, -0.096, 18.812], [8.415, 3.741, 23.957], [7.501, 3.703, 17.013], [3.167, -0.355, 24.389], [6.608, 9.019, 20.345], [3.323, 6.59, 16.761], [3.197, 6.756, 20.821], [3.168, 6.331, 22.866], [10.163, 2.449, 24.332], [10.194, 8.847, 19.94], [9.841, 3.72, 20.129], [4.969, 2.477, 20.278], [1.608, 7.963, 20.15], [10.17, 7.701, 24.342], [8.388, 7.774, 20.142], [8.33, 1.169, 18.671], [3.309, 9.258, 20.09], [8.418, 5.216, 22.573], [10.166, 1.08, 22.86], [6.577, 6.458, 20.663], [10.168, 6.332, 22.867], [3.169, 4.89, 24.386], [5.099, 9.05, 18.047], [10.196, 6.5, 20.677], [10.046, 7.976, 16.593], [1.653, 9.123, 18.23], [3.168, 2.45, 24.324], [1.412, 2.489, 22.374], [10.168, -0.356, 24.393], [3.167, 1.078, 22.855], [8.416, 2.489, 22.371], [4.835, 6.635, 18.744], [10.167, 4.89, 24.386], [1.418, 5.214, 22.572], [9.572, 2.289, 15.074], [1.417, 7.74, 22.385], [10.161, 9.395, 17.931], [1.417, 8.996, 23.967], [6.668, 6.332, 22.865], [6.666, 2.447, 24.326], [3.165, 0.035, 18.33], [4.928, 1.063, 18.856], [6.343, 6.414, 16.646], [4.918, 5.214, 22.568], [3.167, 7.702, 24.339], [6.778, 5.155, 14.355], [4.256, 4.195, 19.607], [1.363, 5.082, 14.749], [10.162, 1.245, 20.761], [2.296, 4.028, 17.046], [10.107, 0.429, 16.695], [0.452, 0.633, 14.789], [6.669, 0.169, 13.969], [4.873, 7.553, 16.834], [1.08, 7.611, 14.305], [8.176, 8.961, 18.42], [10.063, 3.1, 17.505], [0.422, 3.624, 15.935], [1.865, 9.863, 14.898], [2.821, 8.376, 14.047], [1.613, 6.504, 18.781], [3.048, 5.078, 18.277], [6.144, 4.329, 15.967], [1.663, 4.208, 19.489], [9.398, 4.733, 15.008], [5.277, 0.84, 15.173], [1.508, 2.166, 15.337], [10.378, 6.644, 15.357], [8.623, 1.025, 12.262], [2.487, 2.481, 11.718], [3.981, 0.436, 16.422], [8.858, 6.896, 14.181], [10.627, 5.487, 16.936]]}, "run_times": ["melt and quench of 2 cells with the learned potential PET-MAD, 64 runs (172 atoms): 2,526 to 6,703 s each on 4 vCPUs (AMD EPYC, Intel Xeon).", "r²SCAN relaxation, 128 runs (172 atoms): 105 to 1,336 s each on 16 vCPUs (AMD EPYC, Intel Xeon).", "HSE06 single point, 4 runs (172 atoms): 536 to 884 s each on 16 vCPUs (AMD EPYC)."]}